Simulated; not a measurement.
{"title": "A matched pair for the selective deposition of Ru: Ru(PhEt)(Et-chd), with Si(nPr)(OMe)₃ as the inhibitor, on Ru(0001) and on SiOCH", "precursor": "Ru(PhEt)(Et-chd) [(1-ethyl-1,4-cyclohexadiene)(ethylbenzene)ruthenium]", "inhibitor": "Si(nPr)(OMe)₃ [trimethoxy(propyl)silane]", "co-reactant": "H₂ [hydrogen]", "series": ["Selective deposition: each precursor, after Si(nPr)(OMe)₃ [trimethoxy(propyl)silane], on two surfaces. The first is bare Ru(0001), and the second is methylated amorphous SiO₂ (a model of SiOCH), with 2.8 Si–CH₃ and 1.4 OH per nm²", "Selective deposition: Ru(PhEt)(Et-chd) [(1-ethyl-1,4-cyclohexadiene)(ethylbenzene)ruthenium], after each inhibitor, on two surfaces. The first is bare Ru(0001), and the second is methylated amorphous SiO₂ (a model of SiOCH), with 2.8 Si–CH₃ and 1.4 OH per nm²"], "method": "Plane-wave PAW DFT, on periodic slabs. Learned potentials quenched any glass and proposed the poses and paths, and r²SCAN+rVV10 refined the lowest, so it gives the structures, bond lengths and charges. The other functionals' energies are single points on those structures, with hybrids only where the slab has a gap. A lower pose or path may exist, and only a few sorts of first reaction were searched. On a layer those were up to three sorts at what is left of the surface, and one attack on the inhibitor.", "known_errors": "Such calculations failed our test of whether they predict a measured selectivity. A kinetic rule, which we fixed beforehand, turned their energies into a call of growth on one surface, on the other, or with no selectivity. It was right for 22 of 50 published cases (44%), where always saying “no selectivity” is right for 25. Of the 25 selective cases it got 6 and had 3 backwards, and it called 9 of the other 25 selective. Where all the functionals agreed it was right for 19 of 38. On 24 further cases it got 11, as does that same guess. This tests the slabs, the energies and that rule together, and says nothing of any one energy's accuracy. The simpler comparisons of rates that are given here weren't tested themselves, and neither they nor the methods' agreement should be read as a forecast of whether or where a film grows. Each surface is one small, ideal patch, which is taken to stay as it is. A rate is that of the most reactive site that was found, however scarce, so a face with few such sites can seem as reactive as one with many. Steps, grain boundaries, dirt, later reactions, the precursor's decomposition in the gas and the growth of nuclei are left out, so a ratio of first steps' rates isn't a film's selectivity. This method's transition states missed our check against measurements: r²SCAN+rVV10 put 18 of 19, mostly of small molecules on silicon and metals, lower against the gas than experiments do, and was off by 0.38 eV on average (76% of their mean size, or 3.7 decades in a rate at 250 °C), and rev-vdW-DF2 by 0.30 eV (59%). A second check judged r²SCAN+rVV10's mean errors by pass marks that we fixed beforehand. Its measurements are mostly of small molecules, and its desorptions mostly of weakly bound ones, near 200 K. The 55 free-energy barriers to desorption from metals were 22% off, mostly too high, which passes, but is no better than guessing one value for all (rev-vdW-DF2 was 30% off, mostly too low, and misses). Without Au and Ag r²SCAN+rVV10's error is 32%, which would miss. The 31 on bare oxides and graphite were 18% off, which passes (rev-vdW-DF2 was 29% off, and misses). The 20 prefactors of desorption were 1.5 decades off, mostly too high, which only just passes, but is no better than guessing one value for all. The 16 free-energy barriers to a first reaction on metals were 26% off, mostly too low, which misses (rev-vdW-DF2 was 26% off, mostly too low, and misses). The 14 free-energy barriers to a layer's decomposition on metals were 51% off, mostly too high, which misses, and is no better than guessing one value for all (rev-vdW-DF2 was 50% off, and misses). The worst was four times too high, in a perfect layer that left its fragments no free site, and 3 more layers gave no value. The 10 chances that a precursor reacts at a collision were 4.2 decades off, too high in 8, which misses, and is no better than guessing one value for all (rev-vdW-DF2 was 4.0 decades off, too high in 8, and misses). About half of those references are our estimates from the dose that saturates a face, whereas the calculation is for its best site. The 12 chances that H₂ or CH₄ reacts at a collision with a metal were 1.6 decades off, too high in 12, which passes (rev-vdW-DF2 was 1.0 decades off, too high in 10, and passes). The 43 full layers' densities were 27% off, which misses. On metals the outcome was right for 42 of 43 molecules that react on heating, and 18 of 27 that leave whole, which misses. Another 5 of its slowest cases hadn't ended. No rate was checked for a precursor of Mo, Ru or Hf, on a native oxide, or for any precursor on a layer. The SiOCH slab may not be in its lowest form. ", "definitions": "Energies are electronic ones, in eV, with no zero-point term. A binding energy, a top and a reaction energy count from the surface and the molecule apart, and are negative where they lie lower. A reaction's top is its highest saddle, or what stands in for one, and its products may lie higher still. Its barrier is that top above the whole molecule's bound state, as it's given. No barrier was searched between that state and the gas or a path's start, so the desorption barrier is taken as the binding's size. A reaction's values are those of the site where its path was followed, and its product may lie lower at another. A table of the fastest reaction's rates takes each method's own fastest at each temperature. But on a layer each reaction's way in from the gas was followed too, and gives the top where it's the harder step. A layer's loss counts from the intact layer, with any co-reactant apart. It's that of one of the better-held molecules, so a weaker one may go sooner, and the last ones later. A method that has no value for it is given r²SCAN+rVV10's in the fates. Those and the uptakes are a freshly dosed layer's, before any co-reactant. A star marks what is bound to the surface, and ·H a molecule or ligand that has taken up a hydrogen.", "rates": {"about": "Rates are by transition-state theory, from each named method's energies on r²SCAN+rVV10's structures, with a value for each temperature. The spread is the range of the methods' logarithms. rev-vdW-DF2 and optB88-vdW are close kin, so their agreement shows little. Gases are ideal, with their translation, rigid rotation, symmetry number and spin. Calculated vibrations are r²SCAN+rVV10's harmonic ones, of the whole molecule and of the surface's light atoms that it engages. A small imaginary one counts as real, and any under 50 cm⁻¹ is raised to that. Vibrations from the clean face are r²SCAN+rVV10's harmonic ones for the same sort of state without the inhibitor, so they leave out any entropy that crowding takes. Estimated vibrations come from a rule of ours, which turns a gas's rigid motions into soft vibrations and is fitted to calculated ones, so their prefactors are only typical ones. On 919 calculated states, most of them outside that fit, it misses the free energy's thermal part by 12% on average (about 13-fold in a rate at 280 °C), and by far more with bulky ligands, so it's shifted to match a like calculated state where there is one. For a bulky precursor that is bonded or reacting on an insulator's layer, that shift instead comes from fits of ours to how tightly its structure is held, made on about 4,000 calculated states. With each face left out in turn, they miss those states' thermal part by 5% on average (about threefold in a rate at 250 °C). They're less sure in the most crowded states, and at a top that is no saddle. On a conductor's layer the same fits are used, and are less sure, since they were made on insulators. They're corrected there by half of their mean miss on the clean face, for that precursor or else for others. Every site is taken to cover 0.2 nm², to match the calculated one, to ignore its neighbours and to trap each molecule that strikes it while it's empty. Desorption follows from that by detailed balance. “At once” marks a constant over kT/h, about 10¹³ s⁻¹, where this theory fails and no spread is given. A reaction's rate is how fast an unreacted site is converted for good, if that were its only reaction. A product can fall back until its by-product leaves, or until a further step uses it up, which is assumed to take a second. Only the time that a site spends unreacted is counted, so a rate can exceed that step's. A reaction with no barrier, whose product lies below the bound molecule, is taken straight from the gas, with no wait as that molecule, so its rate is an upper limit. A layer's group that leaves as a molecule counts as lost only once it's in the gas. An H atom that splits off an arriving molecule on a metal is assumed not to return. The rate includes the wait for a molecule, so it can't exceed the collisions, and methods that all reach that limit may still differ on the barrier. Tunnelling, other conformers and a weakly bound molecule's free gliding are left out, so the spread isn't the whole error. These are single steps on an ideal face, and not rates of growth.", "celsius": [150, 250, 350], "pressures_Pa": {"precursor": 10, "inhibitor": 100, "co-reactant": 100}}, "surfaces": {"Ru(0001)": {"is": "bare Ru(0001)", "work_function_eV": {"r²SCAN+rVV10": 5.15}}, "SiOCH": {"is": "methylated amorphous SiO₂ (a model of SiOCH), with 2.8 Si–CH₃ and 1.4 OH per nm²", "note": "This is one patch of 1.5 nm² of one glass, whose sites differ from each other and from other patches'. It has strained small rings, and hollows about 5 Å deep. Its methyls are all on top, where a real low-k film also has them inside, and often pores.", "slab's_band_edges_from_the_vacuum_eV": {"r²SCAN+rVV10": {"highest_filled": -7.73, "lowest_empty": -1.43}, "HSE06-D3(BJ)": {"highest_filled": -8.57, "lowest_empty": -1.24}}}}, "precursor_on_the_clean_surfaces": {"Ru(0001)": {"cell": "1.01 nm², 64 atoms before the gas, 3×3 k-points and 510 eV", "doubts": ["Some of these results are doubtful; see the notes after them."], "whole_molecule": {"held_by": "4 bonds between its Ru and the face's Ru and 4 bonds between its C and the face's Ru", "shortest_distances_Å": {"its Ru to the face's Ru": 2.38, "its C to the face's Ru": 2.14}, "its_most_stretched_bond": "Ru–C, by 91%", "bader_charge_of_the_bound_molecule_e": -0.54, "binding_energy_eV": {"r²SCAN+rVV10": -3.4, "rev-vdW-DF2": -2.82, "optB88-vdW": -2.79, "spread": "0.61 eV (18%)"}, "vibrations": "calculated", "desorption": {"log10_prefactor_per_second_at_250_C": 18.6, "log10_rate_constant_per_second": {"r²SCAN+rVV10": [-23.3, -15.2, -9.8], "rev-vdW-DF2": [-16.3, -9.6, -5.1], "optB88-vdW": [-16.0, -9.3, -4.9], "spread": [7.3, 5.9, 4.9]}}}, "fastest_reaction_by_r²SCAN+rVV10_at_250_C": {"equation": "Ru(PhEt)(Et-chd) → Ru(PhEt)* + Et-chd*", "doubts": ["Some of these results are doubtful; see the notes after them."], "sort": "scission of its Ru–Et-chd bond", "lengths_at_its_top_Å": {"Ru–C, parting": 2.86}, "bader_charge_of_the_gas's_atoms_at_its_end_e": -0.43, "reaction_energy_eV": {"r²SCAN+rVV10": -4.92, "rev-vdW-DF2": -4.2, "optB88-vdW": -4.24, "spread": "0.72 eV (15%)"}, "vibrations": "calculated", "log10_prefactor_per_second_at_250_C": 14.5, "notes_on_the_results": {"doubts": ["Its saddle is that of one stage of the reaction, and wasn't joined to the reactants and the product, so a higher one may lie on the way.", "On its path the molecule comes near its periodic image, so the values include that contact."]}}, "notes_on_the_results": {"doubts": ["The bound molecule comes within 2.3 Å of its periodic image, so its energy includes that contact.", "The bound molecule has a bond far longer than in the gas (Ru–C, by 91%), so it's only loosely called whole. Its binding, and the barriers that count from it, are those of a molecule that has already opened or partly come apart."]}}}, "inhibitor_on_the_clean_surfaces": {"Ru(0001)": {"cell": "1.01 nm², 64 atoms before the gas, 3×3 k-points and 540 eV", "whole_molecule": {"held_by": "2 bonds between its O and the face's Ru", "shortest_distances_Å": {"its O to the face's Ru": 2.26}, "bader_charge_of_the_bound_molecule_e": -0.05, "binding_energy_eV": {"r²SCAN+rVV10": -1.86, "rev-vdW-DF2": -1.43, "optB88-vdW": -1.58, "spread": "0.43 eV (23%)"}, "vibrations": "calculated", "desorption": {"log10_prefactor_per_second_at_250_C": 20.2, "log10_rate_constant_per_second": {"r²SCAN+rVV10": [-1.2, 2.9, 5.6], "rev-vdW-DF2": [3.9, 7.0, 9.1], "optB88-vdW": [2.1, 5.6, 7.9], "spread": [5.1, 4.1, 3.5]}}}, "fastest_reaction_by_r²SCAN+rVV10_at_250_C": {"equation": "Si(nPr)(OMe)₃ → C₆H₁₅O₃Si* + H*, by C–H scission", "doubts": ["Some of these results are doubtful; see the notes after them."], "sort": "scission of one of its C–H bonds", "lengths_at_its_top_Å": {"C–H, parting": 1.5}, "bader_charge_of_the_gas's_atoms_at_its_end_e": -0.64, "reaction_energy_eV": {"r²SCAN+rVV10": -2.33, "rev-vdW-DF2": -1.81, "optB88-vdW": -1.79, "spread": "0.54 eV (23%)"}, "vibrations": "calculated and estimated", "log10_prefactor_per_second_at_250_C": 11.0, "notes_on_the_results": {"doubts": ["By r²SCAN+rVV10 at 250 °C its H could return within a second, so its rate holds only if that H is carried off.", "Its reaction energy is that of a lower form of the product, to which no way was calculated."]}}, "other_reactions": [{"equation": "Si(nPr)(OMe)₃ → Si(nPr)(OMe)₂* + OMe*", "doubts": ["Some of these results are doubtful; see the notes after them."], "r²SCAN+rVV10": {"reaction_energy_eV": -2.34}, "notes_on_the_results": {"doubts": ["At 250 °C its product mostly falls back.", "Its reaction energy is that of a lower form of the product, to which no way was calculated."]}}]}, "SiOCH": {"cell": "1.45 nm², 109 atoms before the gas, 1×1 k-points and 540 eV", "whole_molecule": {"held_by": "1 hydrogen bond between its O and the face's H", "shortest_distances_Å": {"its O to the face's H": 1.65}, "bader_charge_of_the_bound_molecule_e": 0.04, "binding_energy_eV": {"r²SCAN+rVV10": -1.0, "rev-vdW-DF2": -0.93, "optB88-vdW": -1.26, "HSE06-D3(BJ)": -1.11, "ωB97M-V": -1.05, "spread": "0.33 eV (33%)"}, "vibrations": "calculated", "desorption": {"log10_prefactor_per_second_at_250_C": 19.6, "log10_rate_constant_per_second": {"r²SCAN+rVV10": [9.0, 11.0, 12.4], "rev-vdW-DF2": [9.8, 11.7, 12.9], "optB88-vdW": [5.8, 8.5, 10.3], "HSE06-D3(BJ)": [7.6, 9.9, 11.5], "ωB97M-V": [8.3, 10.5, 12.0], "spread": [4.0, 3.2, 2.6]}}}, "fastest_reaction_by_r²SCAN+rVV10_at_250_C": {"equation": "O–H* + Si(nPr)(OMe)₃ → O–Si(nPr)(OMe)₂* + MeOH", "doubts": ["Some of these results are doubtful; see the notes after them."], "sort": "exchange of its OMe with the face's O–H", "lengths_at_its_top_Å": {"O–H, parting": 1.46, "Si–O, parting": 1.82, "H–O, forming": 1.04, "Si–O, forming": 2.11}, "reaction_energy_with_the_by_product_in_the_gas_eV": {"r²SCAN+rVV10": -0.67, "rev-vdW-DF2": -0.62, "optB88-vdW": -0.88, "HSE06-D3(BJ)": -0.86, "ωB97M-V": -0.77, "spread": "0.26 eV (39%)"}, "desorption_barrier_of_the_by_product_eV": {"r²SCAN+rVV10": 0.34, "rev-vdW-DF2": 0.3, "optB88-vdW": 0.4, "HSE06-D3(BJ)": 0.33, "ωB97M-V": 0.34, "spread": "0.10 eV (29%)"}, "vibrations": "calculated", "log10_prefactor_per_second_at_250_C": 10.7, "notes_on_the_results": {"doubts": ["One of its bonds parts where no saddle was located, so its saddle is that of another stage."]}}}}, "inhibitor_layers": {"Ru(0001)": {"form": "a layer of SiC₆H₁₅O₃ from Si(nPr)(OMe)₃, held by C–Ru and O–Ru bonds (Si(nPr)(OMe)₃ → SiC₆H₁₅O₃* + ½ H₂)", "molecules_in_the_cell": 3, "molecules_per_nm2": 1.9, "height_Å": 6.3, "bonds_to_the_face": {"C–Ru": {"for_each_molecule": 1.0, "mean_Å": 2.18}, "O–Ru": {"for_each_molecule": 2.0, "mean_Å": 2.29}}, "share_of_the_face_hidden_from_above": 0.91, "widest_opening_from_above_Å": 1.5, "widest_opening_with_one_missing_Å": 5.5, "energy_of_adding_the_first_eV": {"r²SCAN+rVV10": -1.76, "rev-vdW-DF2": -1.34, "optB88-vdW": -1.39, "spread": "0.42 eV (24%)"}, "loss_by_heat": {"equation": "C₆H₁₅O₃Si* → C₆H₁₄O₃Si + H*", "doubts": ["Some of these results are doubtful; see the notes after them."], "note": "In r²SCAN+rVV10 its top is crossed far faster than this, and the rate is set by the escape of what leaves.", "reaction_energy_with_the_by_product_adsorbed_eV": {"r²SCAN+rVV10": -0.1, "rev-vdW-DF2": -0.06, "optB88-vdW": 0.03, "spread": "0.13 eV (130%)"}, "reaction_energy_with_the_by_product_in_the_gas_eV": {"r²SCAN+rVV10": 2.07, "rev-vdW-DF2": 1.68, "optB88-vdW": 1.92, "spread": "0.39 eV (19%)"}, "vibrations": "calculated", "log10_rate_per_molecule_per_second": {"r²SCAN+rVV10": [-3.8, 1.1, 4.4], "rev-vdW-DF2": [1.3, 5.2, 7.8], "optB88-vdW": [-0.5, 3.7, 6.5], "spread": [5.1, 4.1, 3.4]}, "notes_on_the_results": {"doubts": ["The layer is crowded, in that its weakest molecule gains 0.7 eV less than a lone one in r²SCAN+rVV10. Any one molecule's loss can relieve that, so a fast loss may only thin the layer.", "Its molecules also rest on the face by a fully bonded N, O or S. Scissions at that atom weren't searched, so the layer may go far sooner than this."]}}}, "SiOCH": {"form": "a layer of SiC₅H₁₃O₂ from Si(nPr)(OMe)₃, held by Si–O bonds, in place of some of the face's H (Si(nPr)(OMe)₃ + H* → SiC₅H₁₃O₂* + CH₄O)", "doubts": ["Some of these results are doubtful; see the notes after them."], "molecules_in_the_cell": 1, "molecules_per_nm2": 0.7, "height_Å": 3.7, "bonds_to_the_face": {"Si–O": {"for_each_molecule": 1.0, "mean_Å": 1.63}}, "share_of_the_face_hidden_from_above": 0.32, "widest_opening_from_above_Å": 8.2, "face's_protons_left_in_the_cell": {"O–H": 1}, "energy_of_adding_the_first_eV": {"r²SCAN+rVV10": -0.73, "rev-vdW-DF2": -0.69, "optB88-vdW": -0.93, "HSE06-D3(BJ)": -0.88, "ωB97M-V": -0.81, "spread": "0.24 eV (33%)"}, "notes_on_the_results": {"doubts": ["By r²SCAN+rVV10 this form wouldn't be taken up in 100 s at 100 Pa and then stay for a second, between 100 and 300 °C, so the layer may not form.", "The layer that we call full hides 32% of the face, not counting the face's own groups, and has an opening 8.2 Å wide. Molecules in another form might fill that."]}}}, "precursor_on_a_full_layer": {"Ru(0001)": {"note": "These take the layer as given, though r²SCAN+rVV10 doesn't show it to stay at 250 or 350 °C.", "cell": "1.57 nm², with 175 atoms in the slab and its layer, 2×2 k-points and a cutoff of 540 eV", "whole_molecule": {"held_by": "no bond or hydrogen bond, going by distances", "shortest_distances_Å": {"its H to an inhibitor's H": 2.15}, "height_of_its_Ru_above_the_undisturbed_layer's_highest_heavy_atom_Å": 1.7, "bader_charge_of_the_bound_molecule_e": 0.01, "binding_energy_eV": {"r²SCAN+rVV10": -0.86, "rev-vdW-DF2": -0.73, "optB88-vdW": -1.06, "spread": "0.33 eV (38%)"}, "vibrations": "estimated", "desorption": {"log10_prefactor_per_second_at_250_C": 19.1, "log10_rate_constant_per_second": {"r²SCAN+rVV10": [10.2, 11.9, 13.1], "rev-vdW-DF2": [11.7, "at once", "at once"], "optB88-vdW": [7.8, 10.0, 11.5], "spread": [3.9, null, null]}}}}, "SiOCH": "It wasn't calculated, since this layer isn't shown to stay at any of these temperatures, by any of the methods."}, "precursor_on_a_layer_with_one_molecule_missing": {"Ru(0001)": {"note": "These take the layer as given, though r²SCAN+rVV10 doesn't show it to stay at 250 or 350 °C.", "cell": "1.57 nm², with 150 atoms in the slab and its layer, 2×2 k-points and a cutoff of 540 eV", "whole_molecule": {"held_by": "bonding of its C to the face's Ru", "shortest_distances_Å": {"its C to the face's Ru": 2.19}, "height_of_its_Ru_above_the_undisturbed_layer's_highest_heavy_atom_Å": -1.3, "bader_charge_of_the_bound_molecule_e": -0.44, "binding_energy_eV": {"r²SCAN+rVV10": -1.82, "rev-vdW-DF2": -1.44, "optB88-vdW": -1.54, "spread": "0.38 eV (21%)"}, "vibrations": "estimated", "desorption": {"log10_prefactor_per_second_at_250_C": 20.0, "log10_rate_constant_per_second": {"r²SCAN+rVV10": [-0.9, 3.1, 5.8], "rev-vdW-DF2": [3.6, 6.8, 8.9], "optB88-vdW": [2.4, 5.8, 8.1], "spread": [4.5, 3.7, 3.1]}}}, "fastest_reaction_by_r²SCAN+rVV10_at_250_C": {"equation": "Ru(PhEt)(Et-chd) → Ru(PhEt)* + Et-chd*", "doubts": ["Some of these results are doubtful; see the notes after them."], "sort": "scission of its Ru–Et-chd bond", "reaction_energy_eV": {"r²SCAN+rVV10": -2.64, "rev-vdW-DF2": -2.31, "optB88-vdW": -2.78, "spread": "0.47 eV (18%)"}, "vibrations": "from the clean face and estimated", "notes_on_the_results": {"doubts": ["No barrier was found on the path to its product, so its rate is an upper limit.", "That nothing hinders its way from the gas is the learned potential's finding alone."]}}}, "SiOCH": "It wasn't calculated, since this layer isn't shown to stay at any of these temperatures, by any of the methods."}, "comparison": {"about": "These are calculated steps on ideal slabs, and no forecast of whether or where a film grows, even where the methods agree. A rule that we built on such steps called 22 of 50 published cases of selective deposition rightly (44%), where always saying “no selectivity” gets 25. What follows comes from the same states as the rates above. The precursor's uptake is how often an empty site gains it for at least a second. Where the bound molecule stays that long, every collision is assumed to count, less any that a calculated saddle before that state turns back. Otherwise it's the collisions times the chance of its likeliest reaction that leaves its central atom there. It has a range where a product can fall back or carry that atom off, or where the whole molecule, if it ignored its neighbours, would fill most sites but leaves within a second, as the further step that uses that state up takes a second or no time. Where r²SCAN+rVV10 has a by-product leave within that second, its calculated exit is the further step, and gives no range. By our own criterion the inhibitor stays where a lone molecule takes the layer's form within 100 s at 100 Pa, and then can't return to the gas within a second. A form that loses an H to a metal, or an acidic one to a bare metallic nitride's N or a metal's adsorbed O (whose hop to the metal is assumed), stays instead unless it's over 0.2 eV uphill in free energy, with that H adsorbed or gone as H₂ at 0.1 Pa, and always where we lack the H's energy. The layer is then taken to be complete, unless heat removes one of its molecules, or takes one over the top of a scission on a metal (other than a β hydrogen's), within a second, which may only thin it, and the precursor then has no rate. Nor has it where a form that wouldn't last crosses such a top, or loses one of two fragments other than H, sooner than it returns to the gas. Otherwise, where no form stays the surface is taken to be clean, though a few molecules may still break there, and where only another form does, whose layer wasn't calculated, the precursor has no rate. A layer is full by our own cut-off on what a further molecule gains, and a missing molecule's site is as it was before the inhibitor came. Further bonds, cross-links and reactions of a molecule's leftover ligands are left out, and only a few sorts of loss were searched. A form that has given off a by-product is assumed not to return, though on a hydroxylated oxide it might, by taking a neighbouring OH's proton.", "the_inhibitor's_fate": {"Ru(0001)": {"note": "These leave out a possible way of decomposing, which wasn't searched.", "r²SCAN+rVV10": ["stays but loses a further H", "thins or decomposes", "thins or decomposes"], "rev-vdW-DF2": ["thins or decomposes", "thins or decomposes", "thins or decomposes"], "optB88-vdW": ["stays but loses a further H", "thins or decomposes", "thins or decomposes"]}, "SiOCH": {"r²SCAN+rVV10": ["reacts too slowly to stay", "reacts too slowly to stay", "reacts too slowly to stay"], "rev-vdW-DF2": ["reacts too slowly to stay", "reacts too slowly to stay", "reacts too slowly to stay"], "optB88-vdW": ["reacts too slowly to stay", "reacts too slowly to stay", "reacts too slowly to stay"], "HSE06-D3(BJ)": ["reacts too slowly to stay", "reacts too slowly to stay", "reacts too slowly to stay"], "ωB97M-V": ["reacts too slowly to stay", "reacts too slowly to stay", "reacts too slowly to stay"]}}, "log10_of_the_precursor's_uptake_on_Ru(0001)_over_that_on_SiOCH": {"without the inhibitor": {"r²SCAN+rVV10": ["11.9 to 14.0", "10.9 to 15.0", "10.1 to 15.8"], "rev-vdW-DF2": ["13.2 to 15.8", "11.9 to 16.6", "11.0 to 17.1"], "optB88-vdW": ["8.7 to 10.7", "8.3 to 12.4", "7.9 to 13.6"], "spread": [5.1, 4.2, 3.5]}}, "at_250_C": {"the inhibitor": "By r²SCAN+rVV10, on Ru(0001) the inhibitor thins or decomposes, and on SiOCH it reacts too slowly to stay. On Ru(0001) heat removes a better-held molecule of the layer in about 10^-1 s (C₆H₁₅O₃Si* → C₆H₁₄O₃Si + H*, +2.1 eV), which may only thin it, as it's crowded. What that leaves can differ from the calculated gap.", "without the inhibitor": "By r²SCAN+rVV10, on Ru(0001) the precursor binds by 3.4 eV and stays, and is assumed to be taken up at every collision, which is an upper limit, as any barrier on its way in is left out. On Ru(0001) its bound state already has a bond far longer than in the gas, and so is partly reacted. On SiOCH the precursor is taken up by reacting (O–H* + Ru(PhEt)(Et-chd) → O–Ru(PhEt)(Et-chd·H)* (one of its paths)), at under 10^-10 s⁻¹, or at about 10^-7 s⁻¹ if the product of another path (O–H* + Ru(PhEt)(Et-chd) → O–Ru(Et-chd)(PhEt·H)*), which can fall back, is used up at once. On SiOCH that reaction may have an easier way than the one that is given, so the rate may be too low. On SiOCH the uptake leaves out one more reaction, which has no sound top, and is probably slower. Its calculated uptake is at least tenfold faster on Ru(0001) by all 3 methods."}}, "run_times": {"about": "Measured hours of all the calculations that this pair draws on, most of which other records share. A card is a GPU.", "programs": ["dft", "dft", "PET-MAD-S 1.6.0", "dft-python", "simple-dftd3 1.7"], "r²SCAN+rVV10": {"core_hours": 2385.66, "card_hours": 1.62}, "rev-vdW-DF2": {"core_hours": 243.69}, "optB88-vdW": {"core_hours": 266.38}, "HSE06-D3(BJ)": {"core_hours": 1.19, "card_hours": 0.11}, "ωB97M-V": {"core_hours": 0.19, "card_hours": 0.25}, "searches, and other runs": {"core_hours": 658.36, "card_hours": 0.25}}}